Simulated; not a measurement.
{"formula": "CrC6O6", "space_group": "Pnma", "property": "relaxed structure and ground state", "method": {"name": "vdW-DF3-opt2", "program": "VASP 6.6.1", "in_general": "The crystal is relaxed with density functional theory in VASP, a plane-wave PAW code, using vdW-DF3-opt2, a nonlocal van der Waals functional, with spin. DFT starts from a learned potential's guess (PET-MAD or PET-OMat) where that lies near the starting structure, and from the starting structure too where the guess goes far. A few collinear magnetic orders are tried wherever a moment survives, and the relaxation keeps the starting symmetry unless such an order lowers it. All this is at 0 K, for perfectly ordered crystals, without zero-point energy, spin–orbit coupling or a Hubbard U. VASP gives the energies, forces and stresses, and our own optimiser moves the atoms and the cell, with the stress corrected for the finite cutoff."}, "structure": {"cell": {"a": 11.405, "b": 10.831, "c": 6.15}, "sites": [["Cr", "4c", 0.1275, 0.25, 0.0607], ["C", "4c", 0.0379, 0.25, 0.8015], ["C", "4c", 0.2188, 0.25, 0.3173], ["C", "8d", 0.0283, 0.127, 0.1792], ["C", "8d", 0.2249, 0.1251, 0.9418], ["O", "4c", 0.2748, 0.25, 0.4737], ["O", "4c", 0.4844, 0.25, 0.8575], ["O", "8d", 0.0329, 0.5526, 0.7498], ["O", "8d", 0.2171, 0.5485, 0.3694]], "relaxed_in": "vdW-DF3-opt2", "starting_structure": "a calculated one from the Materials Project", "before_relaxation": {"space_group": "Pnma", "cell": {"a": 11.506, "b": 10.864, "c": 6.204}, "sites": [["Cr", "4c", 0.1278, 0.25, 0.0609], ["C", "4c", 0.0393, 0.25, 0.804], ["C", "4c", 0.2177, 0.25, 0.3158], ["C", "8d", 0.0295, 0.1273, 0.1773], ["C", "8d", 0.224, 0.1256, 0.9426], ["O", "4c", 0.2726, 0.25, 0.4712], ["O", "4c", 0.4864, 0.25, 0.8535], ["O", "8d", 0.0311, 0.5528, 0.7538], ["O", "8d", 0.2192, 0.5491, 0.3697]]}}, "values": {"volume_Å3_per_atom": 14.61, "density_g_per_cm3": 1.92, "formation_energy_eV_per_atom": -0.787, "band_gap_eV": 3.48, "least_direct_gap_eV": 3.48, "magnetic_order": "none"}, "notes_on_the_results": {"notes": ["Relaxed CrC₆O₆: space group Pnma, 52 atoms in the primitive cell, 14.61 Å³ per atom, 1.92 g/cm³", "Neighbours: Cr has 6 C (4 at 1.89 and 2 at 1.90 Å) [CrC₆ octahedron]. C1, C2, C3 and C4 have 1 O at 1.15 Å and 1 Cr at 1.89 to 1.90 Å (O–C–Cr 179 to 180°). O1, O2, O3 and O4 have 1 C at 1.15 Å.", "The strongest bonds, judged by their lengths, form separate CrC₆O₆ groups, and the shortest contact between those is C–O at 3.10 Å.", "DFT ends in this structure both from the starting structure and from a learned potential's guess.", "Formation energy: −0.787 eV per atom, from antiferromagnetic bcc Cr (space group Im-3m), graphite (space group P6_3/mmc) and O₂ molecules.", "Magnetism: no moments survive from a start with parallel spins.", "Band gap (vdW-DF3-opt2): 3.48 eV, direct, at Γ. The valence bands are as high at the zone-boundary point k = (0, 0.5, 0), to within 0.01 eV. Here k is in the reciprocal axes of the conventional cell."]}, "run_times": {"this_calculation": ["The learned potential PET-OMat, first guess at the structure, which DFT may not use (52 atoms): 15 s on 4 vCPUs (AMD EPYC).", "VASP, vdW-DF3-opt2 single point, 2 runs (52 atoms, spin-polarised, light settings): 4.7 min (12 k-points) and 7.0 min (8 k-points) on 32 vCPUs (AMD EPYC).", "The learned potential PET-OMat, finite-difference Hessian to precondition DFT's relaxation, 4 runs (52 atoms): 13 to 20 s each on 4 vCPUs, summing to 66 s.", "VASP, vdW-DF3-opt2 relaxation, 4 runs (52 atoms): from 11 min (4 k-points, 5 steps) to 78 min (8 k-points, 12 steps) on 32 vCPUs, summing to 2.3 h.", "VASP, vdW-DF3-opt2 single point with band energies (52 atoms, 16 k-points, bands at 64 k-points): 35 min on 32 vCPUs (AMD EPYC).", "Together these used 99 vCPU-hours."]}}